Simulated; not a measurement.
{"formula": "Cs2SrZn2Se4", "space_group": "C2/m", "property": "spin–orbit splittings at the band edges", "method": {"name": "r²SCAN with spin–orbit coupling", "program": "dft", "known_error": "In our tests on 11 semiconductors with no atom heavier than tellurium, r²SCAN's split-off energies were typically 5% under the measured ones (in Carrier and Wei, arXiv:cond-mat/0403409), while its gaps are usually too narrow, and its spin splittings have had only one test against measurement (Sakano et al., arXiv:1205.3005)."}, "notes": ["The bands, and so the gap, were made self-consistent with spin–orbit coupling, with no atom moved.", "The crystal has an inversion, which with time reversal keeps every level twofold, so no band's spins are split.", "The remaining notes are on the crystal's structure and ground state.", "The gap in r²SCAN+rVV10 is typically 20 to 30% too narrow, by our tests."], "caution": "Some of these results are doubtful; see the notes after them.", "values": {"r²SCAN_gap_without_the_coupling_eV": 2.4, "r²SCAN_gap_with_the_coupling_eV": 2.33, "valence_top_at": "Γ", "conduction_bottom_at": "Γ", "valence_spin_splitting_meV": 0, "valence_spin_splitting_coefficient_α_eV_Å": 0, "conduction_spin_splitting_meV": 0, "conduction_spin_splitting_coefficient_α_eV_Å": 0}, "structure": {"cell": {"a": 16.332, "b": 4.241, "c": 8.42, "beta": 109.48}, "sites": [["Cs", "4i", 0.1308, 0, 0.5424], ["Sr", "2a", 0, 0, 0], ["Zn", "4i", 0.3285, 0, 0.0313], ["Se", "4i", 0.2056, 0, 0.1517], ["Se", "4i", 0.4713, 0, 0.236]], "relaxed_in": "r²SCAN+rVV10", "starting_structure": "a calculated one from the Alexandria database"}, "ground_state": {"method": "r²SCAN+rVV10", "program": "dft", "energy_above_hull_meV_per_atom": 15, "magnetic_order": "none"}, "notes_on_the_results": {"notes": ["Without the coupling, the valence edge at Γ has three levels within 420 meV. With it, the second pair of levels there lies 241 meV lower than the first, and the third 549 meV lower. The closest fit to one threefold level has a split-off energy of 299 meV. That doesn't count as a value, since levels so far apart may be unrelated, and fit by chance.", "Without the coupling, the conduction edge isn't a threefold level that lies clear of the other bands, so it gets no split-off energy."]}, "run_times": {"this_property": ["r²SCAN single point, 2 runs (9 atoms): 10 s (36 k-points) and 22 s (160 k-points) on 4 vCPUs (Intel Xeon).", "r²SCAN single point with band energies (9 atoms, 36 k-points, bands at 86 k-points): 6 s on 16 vCPUs (AMD EPYC).", "r²SCAN single point with band energies (9 atoms, 36 k-points, bands at 16 k-points): 13 s on 4 vCPUs (Intel Xeon).", "r²SCAN+SOC single point with band energies (9 atoms, 36 k-points, with a search for the band edges over many further k-points): 16 s on 16 vCPUs (Intel Xeon).", "Together these used 8.9 vCPU-minutes."]}}